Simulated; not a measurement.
{"formula": "Hf3NbFe2", "space_group": "P4/mmm", "property": "plasma frequency and Fermi velocity", "method": {"name": "r²SCAN", "program": "The DFT code and BoltzTraP2 26.3.1", "known_error": "In our tests on 28 metals, its plasma frequencies missed the measured ones by 13% in the median and were mostly too high, most of all in the magnets Fe and FeSn, at 1.7 and 2.6 times the measured."}, "notes": ["BoltzTraP2 interpolated the bands from 1705 irreducible k-points. The sums over the Fermi surface are at 300 K, without spin–orbit coupling. The plasma frequency is Drude's, unscreened. All electrons are taken to have one mean free path λ, which isn't calculated. Correlations that make electrons heavier are left out.", "These are the figures of the magnetic order that is given, and can change much with that order.", "The remaining notes are on the crystal's structure and ground state.", "r²SCAN puts the magnetic metals Cr, Fe and Co too low in energy beside many of their compounds, so one that has been made can seem unstable, most of all where that element is among its competing phases.", "r²SCAN can give a metal moments that are too large, or that the real one lacks, and can choose the wrong order."], "structure": {"cell": {"a": 3.165, "c": 10.225}, "sites": [["Hf", "1a", 0, 0, 0], ["Hf", "2g", 0, 0, 0.302], ["Nb", "1d", 0.5, 0.5, 0.5], ["Fe", "2h", 0.5, 0.5, 0.1538]], "relaxed_in": "r²SCAN", "starting_structure": "a calculated one from the Alexandria database"}, "values": {"plasma_frequency_eV": 3.72, "rms_fermi_velocity_1e5_m_per_s": 4.04, "resistivity_times_mean_free_path_1e-16_ohm_m2": 15.3, "lowest_plasma_frequency_eV": 1.71, "highest_plasma_frequency_eV": 4.4, "resistivity_times_mean_free_path_along_best_axis_1e-16_ohm_m2": 11.2, "resistivity_times_mean_free_path_along_worst_axis_1e-16_ohm_m2": 55.8}, "ground_state": {"method": "r²SCAN", "program": "dft", "energy_above_hull_meV_per_atom": 85, "magnetic_order": "antiferromagnetic"}, "notes_on_the_results": {"notes": ["The plasma frequency is 4.40 eV in the ab plane and 1.71 along c, with a root mean square of 3.72. On their own k-mesh, these sums have 0.55 states per eV and atom at the Fermi level.", "The resistivity times λ is 11.2 × 10⁻¹⁶ Ω m² in the ab plane and 55.8 along c, with a harmonic mean of 15.3."]}, "run_times": {"this_property": ["r²SCAN single point with band energies, 13 runs (12 atoms, 484 k-points, spin-polarised): from 85 s (bands at 264 k-points) to 3.0 min (bands at 348 k-points) on 16 vCPUs (Intel Xeon), summing to 26 min.", "BoltzTraP2, band interpolation and Boltzmann transport, 5 runs (12 atoms, 28 bands): from 8 s (264 irreducible k-points) to 46 s (1,705 irreducible k-points) on 4 vCPUs (Intel Xeon), summing to 92 s.", "Together these used 6.9 vCPU-hours."]}}